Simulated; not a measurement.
{"formula": "NbPd4Ge", "space_group": "C2/c", "property": "electric field gradients and quadrupole couplings", "method": {"name": "r²SCAN", "program": "our DFT code", "known_error": "In our tests on 74 crystals, 83 quadrupole couplings of various elements lay typically 10% from the measured ones, and within 25% four times in five, though small ones can be far off."}, "notes": ["The gradients are for atoms at rest. Vzz is the tensor's principal value of largest size. A coupling is the size of eQVzz/h, for the isotope's tabulated quadrupole moment Q (Stone, IAEA, INDC(NDS)-0833, 2021). A site's number counts its element's sites in the structure's order."], "caution": "Some of these results are doubtful; see the notes after them.", "values": {"sites": {"Nb": {"Vzz_1e21_V_per_m2": -1.49, "asymmetry": 0.27, "Vzz_axis": "at 75° to its shortest bond (to Pd)", "isotope": "93Nb", "quadrupole_coupling_size_MHz": 11.5, "highest_NQR_line_MHz": 1.91}, "Pd1": {"Vzz_1e21_V_per_m2": -4.98, "asymmetry": 0.5, "isotope": "105Pd", "quadrupole_coupling_size_MHz": 79.5, "highest_NQR_line_MHz": 22.9}, "Pd2": {"Vzz_1e21_V_per_m2": -6.15, "asymmetry": 0.81, "isotope": "105Pd", "quadrupole_coupling_size_MHz": 98.1, "highest_NQR_line_MHz": 26.8}, "Ge": {"Vzz_1e21_V_per_m2": -4.63, "asymmetry": 0.26, "isotope": "73Ge", "quadrupole_coupling_size_MHz": 21.9, "highest_NQR_line_MHz": 3.64}}}, "structure": {"cell": {"a": 5.536, "b": 8.556, "c": 7.707, "beta": 92.12}, "sites": [["Nb", "4e", 0, 0.1315, 0.25], ["Pd", "8f", 0.1426, 0.14, 0.5997], ["Pd", "8f", 0.1487, 0.3843, 0.0688], ["Ge", "4e", 0, 0.6137, 0.25]], "relaxed_in": "r²SCAN", "starting_structure": "a calculated one from the Alexandria database"}, "ground_state": {"method": "r²SCAN", "program": "our DFT code", "energy_above_hull_meV_per_atom": 93, "magnetic_order": "none"}, "notes_on_the_results": {"notes": ["By Löwdin's projections, Nb's d orbitals hold 4.13 electrons, and dxy + dx²−y² − (dxz + dyz)/2 − dz² is −0.06, with z along the axis of Vzz. These counts move charge from anions to cations, so they compare only between sites with like neighbours, and to about 0.03 electron. A positive imbalance makes Vzz more positive, but uneven p orbitals, which aren't counted, often outweigh it.", "The gradient at Pd1 and Pd2 is what is left of large parts that cancel. In our repeats of gradients over 0.3 × 10²¹ V/m² that passed our other checks, our DFT code's and VASP's sizes differed by over a quarter at 3 of 36 sites of Pd and 12 of 55 of Pt.", "At Pd1, Pd2 and Ge, a coarser mesh of k-points may change the gradient by up to a quarter, or by 0.04 × 10²¹ V/m² where it is small.", "Where the asymmetry is near 1, Vzz's sign and axis say little."]}, "run_times": {"this_property": ["Our DFT code, r²SCAN single point with electric field gradients, 2 runs (12 atoms): 17 s (480 k-points) and 41 s (1,183 k-points) on 16 vCPUs (Intel Xeon).", "Our DFT code, r²SCAN single point (12 atoms, 480 k-points): 39 s on 16 vCPUs (Intel Xeon).", "Together these used 26 vCPU-minutes."]}}